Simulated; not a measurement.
{"formula": "Cs2SiBr6", "space_group": "Fm-3m", "property": "effective masses", "method": {"name": "r²SCAN+rVV10 without spin–orbit coupling or phonons, as the bare bands' conductivity masses, averaged over each edge's carriers at 300 K", "program": "The DFT code and BoltzTraP2 26.3.1", "known_error": "In our tests against HSE06 with spin–orbit coupling, r²SCAN's mean masses were 8% off for the electrons of 12 semiconductors and 13% off for the holes of nine, which were mostly too light."}, "notes": ["The distance to the next band is the least at one k-point, among the states within 0.1 eV of the edge.", "Spin–orbit coupling splits a degenerate valence top, and in our tests on nine cubic crystals made the holes' density-of-states mass 1.8 times lighter.", "The remaining notes are on the crystal's structure and ground state.", "The gap of a halide in r²SCAN+rVV10 is typically 25 to 35% too narrow, by our tests."], "structure": {"cell": {"a": 10.563}, "sites": [["Cs", "8c", 0.25, 0.25, 0.25], ["Si", "4a", 0, 0, 0], ["Br", "24e", 0.2294, 0, 0]], "relaxed_in": "r²SCAN+rVV10", "starting_structure": "a calculated one from the Alexandria database"}, "values": {"electron_mass_mₑ": 0.47, "electron_density_of_states_mass_mₑ": 0.45, "effective_density_of_conduction_states_at_300_K_per_cm3": 7.6e+18, "conduction_bottom_at": "Γ", "distance_to_the_next_conduction_band_eV": 3.65, "hole_mass_mₑ": 1.8, "hole_density_of_states_mass_mₑ": 6.4, "effective_density_of_valence_states_at_300_K_per_cm3": 4.1e+20, "valence_top_at": "Γ", "distance_to_the_next_valence_band_eV": 0.0}, "ground_state": {"method": "r²SCAN+rVV10", "program": "dft", "energy_above_hull_meV_per_atom": 14, "magnetic_order": "none"}, "notes_on_the_results": {"notes": ["Three bands meet at the valence top, to within 5 meV."]}, "run_times": {"this_property": ["r²SCAN+rVV10 single point with band energies (9 atoms, 3×3×3 k-mesh, bands at 16 k-points): 8 s on 4 vCPUs (Intel Xeon).", "r²SCAN+rVV10 single point with band energies, 4 runs (9 atoms, 3×3×3 k-mesh): from 6 s (bands at 135 k-points) to 9 s (bands at 84 k-points) on 16 vCPUs (Intel Xeon), summing to 31 s.", "BoltzTraP2, band interpolation and Boltzmann transport (9 atoms, 4 bands, 207 irreducible k-points): 4 s on 4 vCPUs (Intel Xeon).", "Together these used 9.1 vCPU-minutes."]}}